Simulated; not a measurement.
{"formula": "Sr14Al8Ge3", "space_group": "R-3", "property": "electric field gradients and quadrupole couplings", "method": {"name": "r²SCAN", "program": "dft", "known_error": "In our tests on 74 crystals, 83 quadrupole couplings of various elements lay typically 10% from the measured ones, and within 25% four times in five, though small ones can be far off."}, "notes": ["The gradients are for atoms at rest. Vzz is the tensor's principal value of largest size. A coupling is the size of eQVzz/h, for the isotope's tabulated quadrupole moment Q (Stone, IAEA, INDC(NDS)-0833, 2021). A site's number counts its element's sites in the structure's order."], "caution": "Some of these results are doubtful; see the notes after them.", "structure": {"cell": {"a": 11.991, "c": 39.967}, "sites": [["Sr", "3a", 0, 0, 0], ["Sr", "3b", 0, 0, 0.5], ["Sr", "6c", 0, 0, 0.0903], ["Sr", "18f", 0.0027, 0.4938, 0.3032], ["Sr", "18f", 0.0117, 0.3705, 0.7856], ["Sr", "18f", 0.0211, 0.7309, 0.7841], ["Sr", "18f", 0.0902, 0.8748, 0.2896], ["Al", "6c", 0, 0, 0.2231], ["Al", "6c", 0, 0, 0.3598], ["Al", "18f", 0.0137, 0.8781, 0.1677], ["Al", "18f", 0.0582, 0.91, 0.4156], ["Ge", "18f", 0.0552, 0.535, 0.6161]], "relaxed_in": "r²SCAN", "starting_structure": "a measured one from the Crystallography Open Database"}, "values": {"sites": {"Sr1": {"Vzz_1e21_V_per_m2": 0.82, "asymmetry": 0.0, "isotope": "87Sr", "quadrupole_coupling_size_MHz": 6.05, "highest_NQR_line_MHz": 1.01}, "Sr2": {"Vzz_1e21_V_per_m2": -9.19, "asymmetry": 0.0, "isotope": "87Sr", "quadrupole_coupling_size_MHz": 67.8, "highest_NQR_line_MHz": 11.3}, "Sr3": {"Vzz_1e21_V_per_m2": -1.34, "asymmetry": 0.0, "isotope": "87Sr", "quadrupole_coupling_size_MHz": 9.87, "highest_NQR_line_MHz": 1.65}, "Sr4": {"Vzz_1e21_V_per_m2": -1.63, "asymmetry": 0.3, "isotope": "87Sr", "quadrupole_coupling_size_MHz": 12.0, "highest_NQR_line_MHz": 1.99}, "Sr5": {"Vzz_1e21_V_per_m2": -3.66, "asymmetry": 0.36, "isotope": "87Sr", "quadrupole_coupling_size_MHz": 27.0, "highest_NQR_line_MHz": 4.45}, "Sr6": {"Vzz_1e21_V_per_m2": -2.93, "asymmetry": 0.43, "isotope": "87Sr", "quadrupole_coupling_size_MHz": 21.6, "highest_NQR_line_MHz": 3.55}, "Sr7": {"Vzz_1e21_V_per_m2": -5.07, "asymmetry": 0.91, "isotope": "87Sr", "quadrupole_coupling_size_MHz": 37.4, "highest_NQR_line_MHz": 5.8}, "Al1": {"Vzz_1e21_V_per_m2": -1.51, "asymmetry": 0.0, "Vzz_axis": "along c", "isotope": "27Al", "quadrupole_coupling_size_MHz": 5.35, "highest_NQR_line_MHz": 1.61}, "Al2": {"Vzz_1e21_V_per_m2": -1.1, "asymmetry": 0.0, "Vzz_axis": "along c", "isotope": "27Al", "quadrupole_coupling_size_MHz": 3.9, "highest_NQR_line_MHz": 1.17}, "Al3": {"Vzz_1e21_V_per_m2": -1.01, "asymmetry": 0.6, "Vzz_axis": "at 35° to its shortest bond (to Al)", "isotope": "27Al", "quadrupole_coupling_size_MHz": 3.59, "highest_NQR_line_MHz": 1.01}, "Al4": {"Vzz_1e21_V_per_m2": -1.95, "asymmetry": 0.62, "Vzz_axis": "at 24° to its shortest bond (to Al)", "isotope": "27Al", "quadrupole_coupling_size_MHz": 6.91, "highest_NQR_line_MHz": 1.95}, "Ge": {"Vzz_1e21_V_per_m2": 2.51, "asymmetry": 0.95, "isotope": "73Ge", "quadrupole_coupling_size_MHz": 11.9, "highest_NQR_line_MHz": 1.83}}}, "ground_state": {"method": "r²SCAN", "program": "dft", "energy_above_hull_meV_per_atom": 0, "magnetic_order": "none"}, "notes_on_the_results": {"notes": ["By Löwdin's projections, Al1's p orbital along the axis of Vzz holds 0.83 electrons, and the two across it 0.76 each on average; Al2's p orbital along the axis of Vzz holds 0.79 electrons, and the two across it 0.78 each on average; Al4's p orbital along the axis of Vzz holds 0.85 electrons, and the two across it 0.79 each on average. These counts move charge from anions to cations, so they compare only between sites with like neighbours, and to about 0.03 electron. In our tests an imbalance of under 0.2 electron followed the gradient poorly.", "Where the asymmetry is near 1, Vzz's sign and axis say little.", "The remaining notes are on the crystal's structure and ground state.", "In r²SCAN, a gap as narrow as this crystal's is often half the real one, or less."]}, "run_times": {"this_property": ["r²SCAN single point with electric field gradients (50 atoms, 25 k-points): 19 s on 16 vCPUs (AMD EPYC).", "r²SCAN single point (50 atoms, 25 k-points): 37 s on 16 vCPUs (AMD EPYC).", "Together these used 15 vCPU-minutes."]}}